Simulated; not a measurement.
{"formula": "Zr4IrCu", "space_group": "Cmmm", "property": "orbital make-up of the electronic states", "method": {"name": "r²SCAN, with Löwdin's projections of the states", "program": "our DFT code", "known_error": "In our tests on 61 crystals, our DFT code and VASP agreed within 0.05 eV on a centre and 1 point on a share nine times in ten, but another choice of orbitals often changes a share by 10 to 60% of itself, and typically moves a centre by 0.1 eV, or by 0.3 for an early metal's d and 0.7 for a metal's p."}, "notes": ["Our DFT code projects the states on free atoms' orbitals, made orthogonal by Löwdin's method, and our own script averages over energy, so counts and shares are approximate.", "A shell's centre is the mean energy of the middle 80% of its filled states, over all its element's atoms, and its marks are the means around their 10% and 90% points. Its count includes its share of the bonds, so a formally empty shell has one too.", "Energies are from the Fermi level, and states are counted down to −12 eV, or −17 for Zr 4d. A shell may have gaps between its marks, so its centre is a mean and needn't be a level. Weight in a distant band can pull a mark far out, and the centre too.", "Densities of states are of both spins, and are converged to about 5%, except beside narrow peaks and in dips. Those at the Fermi level are averaged over about 0.1 eV, so beside a steep edge they take in its tail.", "The rest of the states lies in shells that aren't named, such as most elements' outer s, or in no orbital, as between the atoms. Most metals' empty p shells aren't projected on, so their neighbours' counts and shares take in part of that weight.", "These states are calculated without spin–orbit coupling, which would split Ir 5d."], "values": {"filled_shells": {"Zr 4d": {"electrons_per_atom": 3.1, "centre_eV": -1.87, "lower_mark_eV": -4.2, "upper_mark_eV": -0.5}, "Ir 5d": {"electrons_per_atom": 8.0, "centre_eV": -3.34, "lower_mark_eV": -4.2, "upper_mark_eV": -1.7}, "Cu 3d": {"electrons_per_atom": 9.7, "centre_eV": -3.43, "lower_mark_eV": -4.0, "upper_mark_eV": -2.4}}, "states_at_the_fermi_level_per_eV_per_atom": 0.44, "mean_states_per_eV_per_atom_in_ranges_from_the_fermi_level": {"−1.5 to 0 eV": 0.95, "−0.3 to 0 eV": 0.58, "0 to 0.3 eV": 0.49, "0 to 1.5 eV": 0.93}, "shares_at_the_fermi_level_percent": {"Zr 4d": 66, "Ir 5d": 11, "Cu 3d": 2, "the rest": 20}, "states_at_the_fermi_level_per_eV_per_atom_of_its_element": {"Zr 4d": 0.44, "Ir 5d": 0.29, "Cu 3d": 0.063}}, "structure": {"cell": {"a": 4.65, "b": 10.735, "c": 4.645}, "sites": [["Zr", "4i", 0, 0.3469, 0], ["Zr", "4j", 0, 0.153, 0.5], ["Ir", "2a", 0, 0, 0], ["Cu", "2c", 0.5, 0, 0.5]], "relaxed_in": "r²SCAN", "starting_structure": "a calculated one from the Open Quantum Materials Database"}, "ground_state": {"method": "r²SCAN", "program": "our DFT code", "energy_above_hull_meV_per_atom": 25, "magnetic_order": "none"}, "notes_on_the_results": {"notes": ["Within 1.5 eV of the Fermi level the density of states, per eV and atom and averaged over about 0.1 eV, is highest (1.70) at −0.85 eV. It stays above half of that from −1.13 to −0.48 eV. Within 1.5 eV of the Fermi level it is lowest (0.40) at +0.05 eV.", "The remaining notes are on the crystal's structure and ground state.", "Another structure of this formula, one from Alexandria in space group I422, lies 5 meV per atom below the crystal."]}, "run_times": {"this_property": ["Our DFT code, r²SCAN single point with density of states (6 atoms, 8×8×8 k-mesh, 3,150-point k-mesh for the density of states): 19 s on 16 vCPUs (AMD EPYC)."]}}